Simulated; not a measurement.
{"formula": "ZnSnP2", "space_group": "I-42d", "property": "the optical frequencies, with the atoms that move in each", "method": {"name": "lattice dynamics at Γ, starting from the crystal as relaxed in PBE", "program": "our DFT code", "run_in": "PBE", "as_run": ["Our DFT code calculated the vibrations at Γ by perturbation theory in PBE, for the relaxed crystal."], "in_general": "The harmonic frequencies at the zone centre of the primitive cell are calculated in the ground state's own method and magnetic order, for a metal or an insulator. They leave out the longitudinal shift, anharmonicity and the rest of the zone, so they can't show that a crystal is stable. Against 15 or more crystals' measurements, r²SCAN's and HSE06's highest frequency was typically 2 or 3% off, more if soft. Our DFT code gives the force constants, or VASP the forces on displaced atoms, from which our own scripts take them. The scripts impose the crystal's symmetry and the acoustic sum rule, and find the modes."}, "notes": ["Our DFT code calculated the vibrations at Γ by perturbation theory in PBE, for the relaxed crystal."], "structure": {"cell": {"a": 5.702, "c": 11.433}, "sites": [["Zn", "4a", 0, 0, 0], ["Sn", "4b", 0, 0, 0.5], ["P", "8d", 0.2278, 0.25, 0.125]], "relaxed_in": "PBE", "starting_structure": "a calculated one from the Materials Project"}, "values": {"lowest_optical_vibration_at_Γ_in_cm⁻¹": 81, "highest_vibration_at_Γ_without_the_longitudinal_shift_in_cm⁻¹": 337}, "notes_on_the_results": {"notes": ["Optical vibrations at Γ in cm⁻¹, each with the element that has the largest share of its kinetic energy: 81 (×2, 47% Sn), 95 (52% Zn), 99 (48% Sn), 110 (×2, 46% Zn), 167 (×2, 67% Zn), 194 (53% Zn), 287 (100% P), 289 (100% P), 298 (×2, 79% P), 302 (73% P), 309 (×2, 80% P), 317 (×2, 86% P), 318 (100% P), 335 (89% P), 337 (89% P). In a polar crystal these are the transverse frequencies.", "Each element's frequency in cm⁻¹, if one of its atoms moved in every primitive cell, all in step, with the other atoms held, as a root mean square over sites and directions: Zn 159, Sn 155 and P 290. The root mean square of all the frequencies at Γ, with the three acoustic ones as zero, is 233 cm⁻¹."]}, "run_times": {"this_calculation": ["Our DFT code, PBE DFPT Γ-point phonons with their ground state (8 atoms, 200 k-points): 35 s on 16 vCPUs (AMD EPYC)."]}}